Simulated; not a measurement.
{"formula": "Ba8ZrTi7O24", "space_group": "I4mm", "property": "effective masses", "method": {"name": "r²SCAN without spin–orbit coupling or phonons, as the bare bands' conductivity masses, averaged over each edge's carriers at 300 K", "program": "The DFT code and BoltzTraP2 26.3.1", "known_error": "In our tests against HSE06 with spin–orbit coupling, r²SCAN's mean masses were 8% off for the electrons of 12 semiconductors and 13% off for the holes of nine, which were mostly too light."}, "notes": ["A carrier's mass is the harmonic mean over directions.", "The distance to the next band is the least at one k-point, among the states within 0.1 eV of the edge.", "Values are capped at 50 mₑ. A heavier mass is only rough, and the interpolation's noise can make it far too light.", "The calculated cell is nearly 8 copies of a smaller one. That folds the bands, so the next band can be the same one, brought from another wavevector.", "The remaining notes are on the crystal's structure and ground state.", "The gap in r²SCAN is typically 20 to 30% too narrow, by our tests."], "values": {"electron_mass_mₑ": 0.75, "electron_masses_by_direction_mₑ": {"in the ab plane": 0.5, "along c": "over 50"}, "electron_density_of_states_mass_mₑ": 1.7, "effective_density_of_conduction_states_at_300_K_per_cm3": 5.3e+19, "distance_to_the_next_conduction_band_eV": 0.29, "hole_mass_mₑ": 1.7, "hole_masses_by_direction_mₑ": {"in the ab plane": 1.2, "along c": "over 50"}, "hole_density_of_states_mass_mₑ": 3.4, "effective_density_of_valence_states_at_300_K_per_cm3": 1.6e+20, "distance_to_the_next_valence_band_eV": 0.03}, "structure": {"cell": {"a": 8.01, "c": 16.438}, "sites": [["Ba", "8c", 0.2455, 0.2455, 0], ["Ba", "8c", 0.2481, 0.2481, 0.2528], ["Zr", "2a", 0, 0, 0.6266], ["Ti", "2a", 0, 0, 0.1312], ["Ti", "2a", 0, 0, 0.3795], ["Ti", "2a", 0, 0, 0.8773], ["Ti", "4b", 0, 0.5, 0.1321], ["Ti", "4b", 0, 0.5, 0.381], ["O", "2a", 0, 0, 0.2433], ["O", "2a", 0, 0, 0.4918], ["O", "2a", 0, 0, 0.7503], ["O", "2a", 0, 0, 0.9914], ["O", "4b", 0, 0.5, 0.2431], ["O", "4b", 0, 0.5, 0.4911], ["O", "8d", 0.2487, 0, 0.1222], ["O", "8d", 0.2489, 0, 0.3712], ["O", "8d", 0.2512, 0, 0.8719], ["O", "8d", 0.2592, 0, 0.6199]], "relaxed_in": "r²SCAN", "starting_structure": "an ordered model of a disordered alloy, made by putting other elements into a structure from the Materials Project or the Crystallography Open Database and relaxing it with the learned potential PET-OMat"}, "ground_state": {"method": "r²SCAN", "program": "dft", "energy_above_hull_meV_per_atom": 5, "magnetic_order": "none"}, "notes_on_the_results": {"notes": ["Electrons: 0.50 mₑ in the ab plane and 250 along c, with a harmonic mean of 0.75. Their density-of-states mass, with all bands and valleys, is 1.65 mₑ. At the edge's own wavevector, the next band lies 0.34 eV higher. Among the states within 0.1 eV of the edge, that vertical distance falls to about 0.29 eV.", "Holes: 1.16 mₑ in the ab plane and 740 along c, with a harmonic mean of 1.74. Their density-of-states mass, with all bands and valleys, is 3.37 mₑ. At the edge's own wavevector, the next band lies 0.05 eV lower. Among the states within 0.1 eV of the edge, that vertical distance falls to about 0.03 eV."]}, "run_times": {"this_property": ["r²SCAN single point with band energies, 5 runs (40 atoms, 16 k-points): from 18 s (bands at 18 k-points) to 3.0 min (bands at 320 k-points) on 16 vCPUs (AMD EPYC), summing to 7.7 min.", "BoltzTraP2, band interpolation and Boltzmann transport (40 atoms, 12 bands, 172 irreducible k-points): 6 s on 4 vCPUs (Intel Xeon).", "Together these used 2.0 vCPU-hours."]}}